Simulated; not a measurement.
{"formula": "C10H16Br6In2P2", "space_group": "Pm", "property": "orbital make-up of the electronic states", "method": {"name": "r²SCAN+rVV10, with Löwdin's projections of the states", "program": "our DFT code", "known_error": "In our tests on 61 crystals, our DFT code and VASP agreed within 0.05 eV on a centre and 1 point on a share nine times in ten, but another choice of orbitals often changes a share by 10 to 60% of itself, and typically moves a centre by 0.1 eV, or by 0.3 for an early metal's d and 0.7 for a metal's p."}, "notes": ["Our DFT code projects the states on free atoms' orbitals, made orthogonal by Löwdin's method, and our own script averages over energy, so counts and shares are approximate.", "A shell's centre is the mean energy of the middle 80% of its filled states, over all its element's atoms, and its marks are the means around their 10% and 90% points. Its count includes its share of the bonds, so a formally empty shell has one too.", "Energies are from the valence-band top, and states are counted down to −12 eV, or −17 for In 5s, In 5p, C 2p, P 3p and Br 4p. A shell may have gaps between its marks, so its centre is a mean and needn't be a level. Weight in a distant band can pull a mark far out, and the centre too.", "The shares of the highest filled and the lowest empty state are means over any states that are degenerate with them. Those within 0.3 eV can differ, since a flatter band nearby can outweigh that state.", "The rest of the states lies in shells that aren't named, such as most elements' outer s, or in no orbital, as between the atoms.", "These states are calculated without spin–orbit coupling, which would split Br 4p and In 5p.", "The remaining notes are on the crystal's structure and ground state.", "In a crystal of molecules, the gap in r²SCAN+rVV10 was typically 35 to 45% narrower than by G₀W₀ in our tests."], "values": {"filled_shells": {"In 5s": {"electrons_per_atom": 0.9, "centre_eV": -5.44, "lower_mark_eV": -13.2, "upper_mark_eV": -4.0}, "In 5p": {"electrons_per_atom": 1.5, "centre_eV": null, "lower_mark_eV": null, "upper_mark_eV": -1.1}, "C 2p": {"electrons_per_atom": 3.3, "centre_eV": null, "lower_mark_eV": null, "upper_mark_eV": -1.1}, "P 3p": {"electrons_per_atom": 2.9, "centre_eV": null, "lower_mark_eV": null, "upper_mark_eV": -0.4}, "H 1s": {"electrons_per_atom": 0.6, "centre_eV": -4.56, "lower_mark_eV": -7.8, "upper_mark_eV": -2.6}, "Br 4p": {"electrons_per_atom": 5.4, "centre_eV": -1.0, "lower_mark_eV": -2.8, "upper_mark_eV": -0.3}}, "shares_within_0.3_eV_of_the_valence_band_top_percent": {"Br 4p": 59, "C 2p": 21, "P 3p": 13, "H 1s": 2, "In 5p": 2, "the rest": 3}, "shares_within_0.3_eV_of_the_conduction_band_bottom_percent": {"In 5s": 38, "Br 4p": 30, "C 2p": 11, "In 5p": 6, "P 3p": 4, "H 1s": 2, "the rest": 10}, "shares_of_the_highest_filled_state_percent": {"Br 4p": 43, "P 3p": 24, "C 2p": 22, "H 1s": 4, "In 5p": 2, "the rest": 5}, "shares_of_the_lowest_empty_state_percent": {"In 5s": 45, "Br 4p": 34, "H 1s": 3, "In 5p": 3, "P 3p": 2, "C 2p": 1, "the rest": 11}}, "structure": {"cell": {"a": 6.992, "b": 10.488, "c": 7.943, "beta": 95.79}, "sites": [["In", "1a", 0.003, 0, 0.0015], ["In", "1b", 0.1297, 0.5, 0.2879], ["C", "2c", 0.3987, 0.0662, 0.4438], ["C", "2c", 0.5323, 0.1324, 0.5509], ["C", "2c", 0.6664, 0.0672, 0.6617], ["C", "2c", 0.6953, 0.2883, 0.8861], ["C", "2c", 0.9921, 0.2383, 0.6629], ["P", "2c", 0.8328, 0.1633, 0.7986], ["H", "2c", 0.077, 0.1658, 0.6059], ["H", "2c", 0.0884, 0.3028, 0.7383], ["H", "2c", 0.2961, 0.1184, 0.3588], ["H", "2c", 0.5313, 0.2358, 0.5475], ["H", "2c", 0.5865, 0.2467, 0.9585], ["H", "2c", 0.6257, 0.3482, 0.7853], ["H", "2c", 0.793, 0.346, 0.9705], ["H", "2c", 0.9078, 0.2917, 0.5631], ["Br", "1a", 0.3536, 0, 0.9618], ["Br", "1a", 0.8874, 0, 0.2865], ["Br", "1b", 0.3269, 0.5, 0.5724], ["Br", "1b", 0.7764, 0.5, 0.3245], ["Br", "2c", 0.2128, 0.3089, 0.1166]], "relaxed_in": "r²SCAN+rVV10", "starting_structure": "a measured one from the Crystallography Open Database"}, "ground_state": {"method": "r²SCAN+rVV10", "program": "our DFT code", "energy_above_hull_meV_per_atom": 64, "magnetic_order": "none"}, "notes_on_the_results": {"notes": ["Part of In 5p lies far down, among the s bands, which pull its lower mark down to −13.8 eV, and can pull its centre too, which comes out at −4.69 eV, so neither is given as a value.", "Part of C 2p lies far down, among the s bands, which pull its lower mark down to −9.6 eV, and can pull its centre too, which comes out at −4.41 eV, so neither is given as a value.", "Part of P 3p lies far down, among the s bands, which pull its lower mark down to −11.7 eV, and can pull its centre too, which comes out at −4.24 eV, so neither is given as a value."]}, "run_times": {"this_property": ["Our DFT code, r²SCAN+rVV10 single point with density of states (36 atoms, 48 k-points, 336-point k-mesh for the density of states): 2.2 min on 16 vCPUs (AMD EPYC)."]}}